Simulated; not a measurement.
{"what": "The passage of one In atom through monolayer 1H-MoS₂ with two S vacancies, one in each face and as close as they can be, at 4% biaxial tension.", "series": ["Metals through monolayer 1H-MoS₂ with two S vacancies, one in each face and as close as they can be, at 4% biaxial tension (the metal changes)", "In through monolayer 1H-MoS₂ with two S vacancies, one in each face and as close as they can be, under biaxial tension (the strain changes)"], "method": "Plane-wave PAW DFT in our DFT code, with a smooth cutoff about 450 eV, Gaussian smearing of 0.01 eV, a dipole correction and a search for lower electronic states at each minimum and top. Structures, and every value that names no other method, are from r²SCAN+rVV10 on Γ alone, at its own lattice constant. The values of HSE06+rVV10, rev-vdW-DF2, RPBE are single points at those structures, and not their own minima or saddles. HSE06's rVV10 has our DFT code's own fitted damping. RPBE has no dispersion. Each value under energies includes the change that r²SCAN+rVV10 gave on a Γ-centred 3×3 k-mesh. The periodic cell is neutral, with one guest, and the sheet free-standing, with no substrate, metal film or field. Energies are static, with no zero-point or thermal terms, and with collinear spin and no spin–orbit coupling.", "search": "The learned potential PET-MAD-S 1.6 proposed the structures: it dropped the atom on up to ten spots of each face (or of one, where they're alike) and put it at 16 random places in the sheet, all within 2.5 Å of the defect's middle, and relaxed 7 ways through, of which 2 had their minima relaxed in DFT. The minima and tops given here were then relaxed in r²SCAN+rVV10, with every atom free and the cell fixed, the tops by a climbing elastic band. The atom was also dropped into the widest channel in r²SCAN+rVV10 itself. The path is the lowest over all those hops, which may be joined through copies by symmetry. Hops that looked far lower than the highest weren't climbed. No path was tried on which the atom stays behind in place of one of the sheet's, so a lower route may exist.", "lab_check": "The barriers are unchecked, as we found no measured one for a metal's passage through a known opening. Against related measurements, mostly on supported sheets or bulk crystals, r²SCAN+rVV10 missed two of our marks. Taking a top under the free atom's energy plus 0.3 eV as passable, it gave 4 of 5 reported outcomes (3 of them inferred with DFT's help), but not the only one that was blocked, Au at bilayer silica. For K on graphene it gave a binding 46% (0.46 eV) stronger, and a height just over 7% lower, than those on graphite, against marks of 25% and 7%. It met our marks on 6 bond lengths in graphene's holes (1.2% off on average; 4 are EXAFS fits of N-doped carbon powders) and on adatoms' sites and magnetism (5 of 6 right, but not Co's site).", "known_errors": "The search can miss a lower path or minimum. A second one, with other random starts and twice the effort, moved 5 of 58 random cases' barriers by over 0.1 eV: one down by 0.4 eV (53%), and four up by 8 to 14%. Another learned potential led DFT to a barrier over 0.1 eV lower in 2 of 27 (by 4 to 5%), and to such a deeper minimum in 1 of 28 (by 7% of its binding). Cells about twice as large moved 10 barriers by 0.05 eV on average (1.5% of their mean, but 45% of the smallest), and their binding energies by up to 7%, though the cases that depend most on the k-mesh weren't among them. In 4 cases VASP, on the same structures, differed by up to 0.02 eV in the barrier (at most 8%) and up to 0.13 eV in the binding energy (29% of that one).", "definitions": "A minimum counts if the guest has pulled none of the sheet's atoms from its place and lies within 3.3 Å of the defect's axis, or else only where no other was found. A landing is the lowest such one that an atom dropped from that side relaxed into, which can lie within the sheet, or at which the proposed paths stopped at over 2.1 Å from the middle on that side, if the way from there has the same top. A barrier is the path's top over that landing, so it leaves out the energy to get away again afterwards. The binding energy is the free atom's and the empty sheet's, less that of the deepest minimum that counts, which needn't lie on the path. A height is over the sheet's middle plane, as that lies about the atom. The solid metal is tetragonal In.", "doubts": ["Some of these results are doubtful; see the notes after them."], "empty_sheet": {"cell": "Mo27S52", "unstrained_lattice_constant_A": 3.172, "faces_are_alike": true, "widest_straight_channel_radius_to_the_nuclei_A": 1.82, "cell_moment_muB": {"r²SCAN+rVV10": 0.0, "HSE06+rVV10": 0.0, "rev-vdW-DF2": 0.0, "RPBE": 0.0}, "highest_filled_and_lowest_empty_level_from_the_upper_vacuum_eV": {"r²SCAN+rVV10": [-5.85, -5.18], "HSE06+rVV10": [-6.15, -5.05]}, "about": "This is the lowest form that was found from starts near the plain cut. One whose atoms have hopped to other sites could be lower.", "largest_move_as_the_opening_relaxed_A": 0.15}, "free_atom_moment_muB": {"r²SCAN+rVV10": 1.0, "HSE06+rVV10": 1.0, "rev-vdW-DF2": 1.0, "RPBE": 1.0}, "outcome": "In r²SCAN+rVV10 the cell's moment is 1 μB at the upper landing and 3 at the top, so the barrier assumes that the spin changes freely on the way.", "energies": {"barrier_from_above_eV": {"r²SCAN+rVV10": 1.57, "HSE06+rVV10": 0.92, "rev-vdW-DF2": 1.98, "RPBE": 2.23}, "binding_energy_eV": {"r²SCAN+rVV10": 2.83, "HSE06+rVV10": 3.12, "rev-vdW-DF2": 2.63, "RPBE": 2.0}, "top_over_the_free_atom_eV": {"r²SCAN+rVV10": -1.26, "HSE06+rVV10": -2.2, "rev-vdW-DF2": -0.66, "RPBE": 0.22}, "deepest_minimum_over_the_solid_metal_eV": {"r²SCAN+rVV10": -0.19}, "top_over_the_solid_metal_eV": {"r²SCAN+rVV10": 1.38}, "deepest_minimum_over_an_adatom_on_the_perfect_sheet_eV": {"r²SCAN+rVV10": -0.81, "HSE06+rVV10": -0.93, "rev-vdW-DF2": -0.77, "RPBE": -0.73}, "top_over_an_adatom_on_the_perfect_sheet_eV": {"r²SCAN+rVV10": 0.76, "HSE06+rVV10": -0.01, "rev-vdW-DF2": 1.21, "RPBE": 1.5}}, "agreement": {"barrier_from_above": "The 4 functionals span 1.31 eV (83% of r²SCAN+rVV10's value), and agree on the sign.", "binding_energy": "The 4 functionals span 1.12 eV (40% of r²SCAN+rVV10's value), and agree on the sign.", "top_over_the_free_atom": "The 4 functionals span 2.42 eV (192% of r²SCAN+rVV10's value), and differ in sign."}, "rates": {"about": "log₁₀ of the passages a second of an atom at the upper landing, by Arrhenius's law with an assumed, and not calculated, attempt frequency of 10¹³ per second. It leaves out getting away on the far side, and the atom's leaving by easier ways.", "at_100_C": {"r²SCAN+rVV10": -8.2, "HSE06+rVV10": 0.6, "rev-vdW-DF2": -13.7, "RPBE": -17.1, "spread_in_decades": 17.7}, "at_400_C": {"r²SCAN+rVV10": 1.2, "HSE06+rVV10": 6.1, "rev-vdW-DF2": -1.8, "RPBE": -3.7, "spread_in_decades": 9.8}}, "landing_from_above": {"height_A": 2.88, "nearest_neighbours_A": {"S": [3.39], "Mo": [3.39, 3.4, 3.41]}, "guest_hirshfeld_moment_muB": 0.01, "guest_bader_charge_e": 0.52, "largest_move_of_a_sheet_atom_A": 0.1, "cell_moment_muB": {"r²SCAN+rVV10": 1.0, "HSE06+rVV10": 1.0, "rev-vdW-DF2": 1.0, "RPBE": 1.0}, "highest_filled_and_lowest_empty_level_from_the_upper_vacuum_eV": {"r²SCAN+rVV10": [-5.55, -4.96], "HSE06+rVV10": [-5.95, -4.85]}}, "top_of_the_path": {"height_A": 1.31, "nearest_neighbours_A": {"Mo": [2.71, 2.72, 2.86]}, "guest_hirshfeld_moment_muB": 0.19, "guest_bader_charge_e": 0.27, "sheet_bonds_made": ["Mo–S from 4.23 to 2.68 Å"], "largest_move_of_a_sheet_atom_A": 1.3, "cell_moment_muB": {"r²SCAN+rVV10": 3.0, "HSE06+rVV10": 3.0, "rev-vdW-DF2": 3.0, "RPBE": 3.0}, "highest_filled_and_lowest_empty_level_from_the_upper_vacuum_eV": {"r²SCAN+rVV10": [-5.8, -5.29], "HSE06+rVV10": [-6.04, -5.27]}, "energy_of_bending_the_sheet_alone_eV": 2.49}, "path": {"about": "From above to below, in r²SCAN+rVV10, without the finer mesh. Energies count from the landing from above, and the images' include the smearing's entropy.", "steps": [{"minimum_eV": 0.0, "height_A": 2.88, "nearest_neighbours_A": {"S": [3.39], "Mo": [3.39, 3.4, 3.41]}}, {"hop": "climbed", "top_eV": 1.53, "images_height_A": [2.88, 2.33, 1.88, 1.55, 1.31, 0.66, 0.0], "images_eV": [0.0, 0.22, 0.42, 1.14, 1.6, 1.09, 0.9], "images_cell_moment_muB": [1.0, 1.0, 1.0, 1.0, 1.0, 1.0, 1.0]}, {"minimum_eV": 0.9, "height_A": 0.0, "nearest_neighbours_A": {"Mo": [2.66, 2.68, 2.8]}}, {"hop": "a copy of another by symmetry", "top_eV": 1.53, "images_height_A": [-0.0, -0.66, -1.31, -1.55, -1.88, -2.33, -2.88], "images_eV": [0.9, 1.09, 1.6, 1.14, 0.42, 0.22, 0.0], "images_cell_moment_muB": [1.0, 1.0, 1.0, 1.0, 1.0, 1.0, 1.0]}, {"minimum_eV": 0.0, "height_A": -2.88, "nearest_neighbours_A": {"S": [3.39], "Mo": [3.39, 3.4, 3.41]}}], "crosses_this_far_from_the_axis_A": 0.8, "higher_paths_tops_eV": [2.05]}, "structures": {"about": "Cartesian positions in Å, from r²SCAN+rVV10, of the guest and of 24 of the sheet's atoms about its way.", "cell": [[14.847, 8.572, 0.0], [-14.847, 8.572, 0.0], [0.0, 0.0, 17.0]], "empty": ["Mo 3.23 -1.87 0.00", "Mo 1.52 0.88 0.00", "S 3.18 0.02 1.52", "S 3.18 0.02 -1.52", "Mo 4.91 0.96 0.00", "Mo -1.52 0.88 0.00", "Mo -3.28 3.77 0.00", "S -1.61 2.75 1.52", "S -1.61 2.75 -1.52", "Mo 0.00 3.73 0.00", "S 1.61 2.75 1.52", "S 1.61 2.75 -1.52", "Mo 3.28 3.77 0.00", "Mo -1.62 -4.73 0.00", "Mo -3.23 -1.87 0.00", "S -1.57 -2.77 1.52", "S -1.57 -2.77 -1.52", "Mo 1.62 -4.73 0.00", "Mo 0.00 -1.75 0.00", "S 1.57 -2.77 1.52", "S 1.57 -2.77 -1.52", "Mo -4.91 0.96 0.00", "S -3.18 0.02 1.52", "S -3.18 0.02 -1.52"], "landing_from_above": ["In 0.07 -0.04 2.87", "Mo 3.25 -1.88 0.00", "Mo 1.53 0.97 -0.04", "S 3.17 0.03 1.49", "S 3.21 0.02 -1.51", "Mo 4.91 0.97 0.00", "Mo -1.49 0.85 -0.01", "Mo -3.28 3.76 0.01", "S -1.58 2.74 1.51", "S -1.59 2.75 -1.52", "Mo 0.01 3.77 0.00", "S 1.62 2.80 1.51", "S 1.63 2.82 -1.54", "Mo 3.30 3.80 0.00", "Mo -1.64 -4.75 0.00", "Mo -3.26 -1.89 0.00", "S -1.61 -2.80 1.51", "S -1.63 -2.82 -1.54", "Mo 1.62 -4.74 0.00", "Mo -0.08 -1.80 -0.04", "S 1.56 -2.76 1.49", "S 1.59 -2.78 -1.51", "Mo -4.90 0.95 0.01", "S -3.17 0.00 1.51", "S -3.18 0.00 -1.52"], "top_of_the_path": ["In 0.48 0.12 1.40", "Mo 3.36 -1.98 0.03", "Mo 2.57 1.53 0.37", "S 3.62 -0.24 1.68", "S 3.35 -0.01 -1.40", "Mo 5.13 0.75 0.01", "Mo -1.89 0.99 0.04", "Mo -3.29 3.82 -0.01", "S -1.64 2.90 1.54", "S -1.63 2.84 -1.50", "Mo -0.02 3.93 0.02", "S 1.62 3.31 1.67", "S 1.68 2.95 -1.41", "Mo 3.23 4.11 0.00", "Mo -1.73 -4.80 0.00", "Mo -3.35 -1.96 0.03", "S -1.76 -2.97 1.60", "S -1.75 -2.89 -1.51", "Mo 1.66 -4.78 -0.01", "Mo -0.13 -2.19 0.10", "S 1.68 -2.93 1.56", "S 1.60 -2.84 -1.48", "Mo -4.99 0.90 -0.01", "S -3.39 -0.05 1.56", "S -3.34 -0.08 -1.53"]}, "notes_on_the_results": {"doubts": ["At the top an electronic state lies 0.07 eV under the one that the band followed. Its energy is given, though the structure isn't that state's own saddle."]}, "run_times": ["relaxation with r²SCAN+rVV10 in our DFT code (3 atoms): 6 s on 8 vCPUs (AMD EPYC).", "starting structures, relaxed by the learned potential PET-MAD-S 1.6 (79 atoms): 63 s on 4 vCPUs (AMD EPYC).", "r²SCAN+rVV10 relaxations in our DFT code, with searches for lower electronic states, 18 runs (79 to 80 atoms): 174 to 722 s each on 16 vCPUs (AMD EPYC, AMD EPYC 9755, Intel Xeon).", "a search for resting places and paths, by the learned potential PET-MAD-S 1.6 (80 atoms): 1,086 s on 8 vCPUs (AMD EPYC).", "r²SCAN+rVV10 climbing elastic band in our DFT code, with a search for lower electronic states at its top, 3 runs (80 atoms): 3,594 to 4,270 s each on 16 vCPUs (AMD EPYC 9755, Intel Xeon).", "single points in our DFT code, with searches for lower electronic states, by r²SCAN+rVV10, rev-vdW-DF2, RPBE, 4 runs (1 to 80 atoms): 237 to 1,197 s each on 16 vCPUs (AMD EPYC, AMD EPYC 9755).", "HSE06+rVV10 single point in our DFT code, started from r²SCAN+rVV10's, with searches for lower electronic states, 3 runs (1 to 80 atoms): 30 to 57 s each on one H100.", "single points in our DFT code, with searches for lower electronic states, by r²SCAN+rVV10 (79 atoms): 539 s on 16 vCPUs (AMD EPYC 9755).", "HSE06+rVV10 single point in our DFT code, started from r²SCAN+rVV10's, with searches for lower electronic states (79 atoms): 59 s on one H200.", "r²SCAN+rVV10 relaxation of the solid metal in our DFT code (1 atoms): 17 s on 8 vCPUs (AMD EPYC)."]}